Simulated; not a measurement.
{"formula": "CrFeRh6", "space_group": "P4/mmm", "property": "plasma frequency and Fermi velocity", "method": {"name": "r²SCAN", "program": "The DFT code and BoltzTraP2 26.3.1", "known_error": "In our tests on 28 metals, its plasma frequencies missed the measured ones by 13% in the median and were mostly too high, most of all in the magnets Fe and FeSn, at 1.7 and 2.6 times the measured."}, "notes": ["BoltzTraP2 interpolated the bands from 2916 irreducible k-points. The sums over the Fermi surface are at 300 K, without spin–orbit coupling. The plasma frequency is Drude's, unscreened. All electrons are taken to have one mean free path λ, which isn't calculated. Correlations that make electrons heavier are left out.", "These are the figures of the magnetic order that is given, and can change much with that order.", "The remaining notes are on the crystal's structure and ground state.", "r²SCAN puts the magnetic metals Cr, Fe and Co too low in energy beside many of their compounds, so one that has been made can seem unstable, most of all where that element is among its competing phases.", "r²SCAN can give a metal moments that are too large, or that the real one lacks, and can choose the wrong order."], "structure": {"cell": {"a": 3.777, "c": 7.577}, "sites": [["Cr", "1a", 0, 0, 0], ["Fe", "1b", 0, 0, 0.5], ["Rh", "1c", 0.5, 0.5, 0], ["Rh", "1d", 0.5, 0.5, 0.5], ["Rh", "4i", 0, 0.5, 0.2488]], "relaxed_in": "r²SCAN", "starting_structure": "a calculated one from the Alexandria database"}, "values": {"plasma_frequency_eV": 5.43, "rms_fermi_velocity_1e5_m_per_s": 4.39, "resistivity_times_mean_free_path_1e-16_ohm_m2": 8.01, "lowest_plasma_frequency_eV": 5.05, "highest_plasma_frequency_eV": 5.61, "resistivity_times_mean_free_path_along_best_axis_1e-16_ohm_m2": 7.82, "resistivity_times_mean_free_path_along_worst_axis_1e-16_ohm_m2": 8.42, "spin_polarisation_of_current_percent": -7}, "ground_state": {"method": "r²SCAN", "program": "dft", "energy_above_hull_meV_per_atom": 11, "magnetic_order": "ferrimagnetic"}, "notes_on_the_results": {"notes": ["The plasma frequency is 5.61 eV in the ab plane and 5.05 along c, with a root mean square of 5.43.", "The resistivity times λ is 7.82 × 10⁻¹⁶ Ω m² in the ab plane and 8.42 along c, with a harmonic mean of 8.01.", "The mean plasma frequency is 3.70 eV for the majority spin and 3.98 eV for the minority spin, which add in squares. In these sums the two spins have 0.28 and 0.52 states per eV and atom, with root-mean-square velocities of 5.07 and 3.98 × 10⁵ m/s. With one relaxation time, the current's spin polarisation is 7%, in favour of the minority spin."]}, "run_times": {"this_property": ["r²SCAN single point with band energies, 16 runs (8 atoms, 810 k-points, spin-polarised): from 12 s (bands at 75 k-points) to 28 s (bands at 320 k-points) on 16 vCPUs, summing to 5.2 min.", "BoltzTraP2, band interpolation and Boltzmann transport, 5 runs (8 atoms): from 5 s (21 bands, 75 irreducible k-points) to 74 s (23 bands, 2,916 irreducible k-points) on 4 vCPUs (AMD EPYC), summing to 1.8 min.", "Together these used 90 vCPU-minutes."]}}